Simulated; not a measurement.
{"step": "Al(N(CH3)2)2(Cp)* → Al(N(CH3)2)(Cp)* + N(CH3)2*", "abbreviations": {"Cp": "cyclopentadienyl, C5H5"}, "face": "θ-CuAl₂(101)", "about": "Part of a network of reactions for the thermal atomic layer deposition of CuAl2 on itself. The slab was cut from the crystal at rev-vdW-DF2's lattice (a = 6.044, c = 4.870 Å), and is 6.3 Å thick, with its lowest 42% of atoms held and Al and Cu outermost. In rev-vdW-DF2 its surface energy is 20% above that of the lowest face that was tried, (001), at chemical potentials midway between those of the film's equilibria with its two neighbouring solids. In rev-vdW-DF2's tests of this slab with Cl, CO and an adatom, a finer k-mesh than the energies' moved an energy of adsorption by up to 0.03 eV (2.5%), a wider cell (where the site was the same) by 0.01 eV (1.1%), and more held layers by 0.11 eV (10.4%), where the percentages are of those energies' mean size. By rev-vdW-DF2's static energies this ending would take up more Al even at the film's Al-poor limit, so a lone fragment here binds to a face that would probably be partly covered. The film is taken to be this form of the crystal, though it may grow in another, or be amorphous.", "method": "Plane-wave PAW DFT in our DFT code. rev-vdW-DF2 made the structures and vibrations, from starts that learned potentials proposed, and r²SCAN+rVV10, optB88-vdW and RPBE are single points on those structures. optB88-vdW is close kin to rev-vdW-DF2, so their agreement shows little, and RPBE has no dispersion, so it binds large fragments too weakly. A star marks what is adsorbed. Each fragment is alone in its cell on a clean face, where a film that grows is crowded and rough. Energies are electronic, with no zero-point energy unless they say so. The slab is Al64Cu32, with its lowest 40 atoms held, in a cell of 1.88 nm² by 22.5 Å, with a dipole correction. Its k-mesh is 2×2 shifted for structures and 2×2 shifted for energies, which are extrapolated from a Gaussian smearing of 0.2 eV. Each energy had a search for lower electronic states. rev-vdW-DF2's also tested for a magnet, and the other methods have spin only where it found one. Wavenumbers are with the slab held still, so by the reduced mass the stretch of a bond to one of its atoms is too low, by up to about half where that atom is much the lighter. Reactants and products are each at their lowest found, and apart, from runs that aren't among those timed here. Free molecules and solids were relaxed in rev-vdW-DF2 too, in cells and meshes of their own, and each method has one cutoff for them and the slab. Atoms count as bonded within 1.22 times the sum of their covalent radii plus 0.1 Å, and hollows of different stacking aren't told apart.", "search": "The learned potential PET-MAD began 18 scans and 40 guesses with the bonds half made, and refined the lowest, which it also tried at 24 other places. Another learned potential climbed from 32 copies of the lowest tops. DFT tried 4 of the lowest paths, and a lower one may exist. Moves between sites and conformers are taken to be faster than the step. One calculator jumped between all these structures, which is the likely cause of any warning on its trajectory's energy.", "known_errors": ["Against 15 barriers of small molecules on Ru, Rh, Ir and NiAl, derived from measurements (three are those of functionals that match molecular beams, one of them RPBE), the mean absolute error was 0.41 eV (46% of the mean size) in rev-vdW-DF2, 0.50 (55%) in r²SCAN+rVV10, 0.35 (39%) in optB88-vdW and 0.16 (18%) in RPBE. On average rev-vdW-DF2 put the 7 from the gas 0.56 eV (77%) too low, the 5 splittings on the surface 0.29 eV (31%) too low and the 3 recombinations 0.28 eV (22%) too high. In rev-vdW-DF2, 29 differences between them of over 0.2 eV (0.87 on average) were 58% off, and 86% had the right sign. So rev-vdW-DF2 missed our pass mark (0.2 eV and 25%, with differences under 50% off and 85% right in sign). RPBE met it. Trends between faces are barely tested. No measured case had a halogen, a precursor or a large ligand, or was on Mo or a silicide.", "In all 26 whole reactions that were checked against tabulated enthalpies (of metal halides, carbonyls and RuO₄), all four methods put the way from the gaseous precursor to the film too far uphill, by a mean 1.6 to 1.9 eV a molecule (47% to 57% of the mean size). Their spread doesn't show this error, and how it's shared among the steps is unknown.", "A random 162 steps were searched again on PET-MAD alone, about three times as hard and from another seed. In rev-vdW-DF2 its top was over 0.1 eV lower (about 14% of a typical barrier) in 24, and that much higher in 11. Only 10 of the lower ones were converged saddles that lead to the products, and those were at most 0.5 eV lower.", "As a test of the program alone, VASP made r²SCAN+rVV10 single points on the same structures for 1099 steps of smaller fragments without spin. Its barriers differed from our DFT code's by a mean 0.004 eV (0.6% of their mean size), and by at most 0.03."], "outcome": "The top is a saddle that was converged on DFT's forces, with a negative curvature along its mode. DFT relaxations from its two sides gave the structures before and after it. Those could stop at 0.05 eV/Å, so either may be a shelf and no true minimum.", "top_above_the_reactants_eV": {"rev-vdW-DF2": 0.39, "r²SCAN+rVV10": 0.47, "optB88-vdW": 0.35, "RPBE": 0.31, "range": "0.16 eV, 42% of their mean size (0.12 eV without RPBE)"}, "top_above_the_free_molecule_eV": {"rev-vdW-DF2": -1.96, "r²SCAN+rVV10": -2.2, "optB88-vdW": -2.05, "RPBE": -0.15, "range": "2.05 eV, 129% of their mean size (0.24 eV without RPBE)", "signs": "agree"}, "reaction_energy_eV": {"rev-vdW-DF2": -0.25, "r²SCAN+rVV10": -0.42, "optB88-vdW": -0.21, "RPBE": -0.5, "range": "0.29 eV, 84% of their mean size (0.21 eV without RPBE)", "signs": "agree"}, "rates": {"about": "By transition-state theory, at kT/h over the highest in free energy of the top and the two sides, with no tunnelling, diffusion or count of equivalent paths. Where two fragments meet, a constant is per site, and is to be multiplied by both coverages. The adsorbate's atoms vibrate harmonically on a rigid slab, with imaginary modes and those under 50 cm⁻¹ raised to that, which understates the entropy of what is loosely bound.", "°C": [200, 300, 400], "forward": {"rev-vdW-DF2_zero_point_change_to_the_top_eV": -0.03, "rev-vdW-DF2_prefactor_over_the_top_at_300_°C_per_s": "3.4e+13", "log10_rate_constant_per_s": {"rev-vdW-DF2": [9.7, 10.4, 10.9], "r²SCAN+rVV10": [8.8, 9.7, 10.3], "optB88-vdW": [10.1, 10.7, 11.2], "RPBE": [10.6, 11.1, 11.5], "range": [1.8, 1.4, 1.2], "range_without_RPBE": [1.3, 1.0, 0.9]}}, "backward": {"rev-vdW-DF2_zero_point_change_to_the_top_eV": -0.01, "rev-vdW-DF2_prefactor_over_the_top_at_300_°C_per_s": "2.1e+12", "log10_rate_constant_per_s": {"rev-vdW-DF2": [5.6, 6.8, 7.6], "r²SCAN+rVV10": [2.9, 4.5, 5.7], "optB88-vdW": [6.5, 7.5, 8.2], "RPBE": [3.8, 5.3, 6.4], "range": [3.6, 3.0, 2.5], "range_without_RPBE": [3.6, 3.0, 2.5]}}, "from_the_gas": {"about": "Of an ideal gas that is trapped at every collision, and then either leaves or takes this step, on 15 sites a nm².", "collisions_per_site_and_s_at_10_Pa": [6000.0, 5500.0, 5000.0], "log10_chance_per_collision": {"rev-vdW-DF2": [0.0, 0.0, 0.0], "r²SCAN+rVV10": [0.0, 0.0, 0.0], "optB88-vdW": [0.0, 0.0, 0.0], "RPBE": [-6.1, -6.2, -6.3], "range": [6.1, 6.2, 6.3], "range_without_RPBE": [0.0, 0.0, 0.0]}}}, "in_rev-vdW-DF2": {"apart": {"Al(N(CH3)2)2(Cp)*": "Al to 1 Al and 1 Cu; N to 1 Al (×2); C to 1 Al", "Al(N(CH3)2)(Cp)*": "Al to 2 Al and 1 Cu; N to 1 Al", "N(CH3)2*": "N to 1 Al and 1 Cu"}, "along_the_path": {"before": {"eV_against_the_top_on_the_structures_mesh": -0.34, "parting_Al1–N15_Å": 2.04, "bonded": "Al to 2 Al and 1 Cu; N to 1 Al (×2)"}, "top": {"eV_against_the_top_on_the_structures_mesh": 0.0, "parting_Al1–N15_Å": 2.93, "bonded": "Al to 3 Al and 1 Cu; N to 1 Al (×2)"}, "after": {"eV_against_the_top_on_the_structures_mesh": -0.5, "parting_Al1–N15_Å": 4.33, "bonded": "Al to 2 Al and 1 Cu; N to 1 Al; N to 1 Al and 1 Cu"}}, "at_the_top": {"bonds_to_the_slab_Å": {"Al1–Cu(s)": [2.35], "Al1–Al(s)": [3.02, 3.03, 3.17], "N6–Al(s)": [2.09], "N15–Al(s)": [1.88]}, "own_bonds_Å": {"Al1–N6": 1.97, "C2–N6": 1.48, "N6–C7": 1.48, "C11–N15": 1.47, "N15–C16": 1.47, "C20–C22": 1.42, "C22–C24": 1.4, "Al1–C26": 2.13, "C24–C26": 1.44, "Al1–C28": 2.26, "C20–C28": 1.41, "C26–C28": 1.45}, "bader_charge_e": -0.53, "bader_charges_e": {"Al1": 1.92, "C2": 0.28, "N6": -1.49, "C7": 0.29, "C11": 0.32, "N15": -1.37, "C16": 0.32, "C20": -0.1, "C22": -0.07, "C24": -0.1, "C26": -0.41, "C28": -0.27}, "work_function_eV": {"clean": 4.58, "with_it": 3.99}, "d_band_centre_of_the_bonded_atoms_when_clean_eV": -3.3, "largest_move_of_a_slab_atom_Å": 0.57, "wavenumbers_cm-1": "112i 44 52 59 67 80 102 132 141 145 160 185 186 209 213 215 240 256 279 291 297 332 354 417 450 490 509 576 602 744 754 783 823 833 850 878 888 909 991 997 1012 1030 1052 1059 1066 1068 1084 1104 1114 1120 1129 1197 1212 1241 1330 1356 1380 1385 1405 1407 1410 1412 1416 1425 1429 1438 1442 1446 1449 1458 2861 2865 2881 2891 2903 2914 2944 2946 2967 2972 2981 3064 3105 3118 3126 3130 3142", "structure_Å": "Al1 0.00 0.00 1.92; C2 2.28 1.71 2.34; H3 3.33 1.93 2.08; H4 2.17 1.82 3.44; H5 1.64 2.45 1.85; N6 1.94 0.33 1.91; C7 2.75 -0.60 2.72; H8 3.82 -0.33 2.68; H9 2.65 -1.63 2.35; H10 2.44 -0.58 3.78; C11 -1.14 -3.33 2.39; H12 -1.37 -4.39 2.18; H13 -1.96 -2.72 1.98; H14 -1.14 -3.21 3.49; N15 0.15 -2.93 1.82; C16 1.22 -3.69 2.46; H17 2.18 -3.55 1.93; H18 1.35 -3.38 3.51; H19 1.01 -4.78 2.45; C20 -1.31 1.95 3.34; H21 -1.10 3.01 3.28; C22 -2.48 1.30 2.86; H23 -3.31 1.79 2.35; C24 -2.36 -0.07 3.09; H25 -3.08 -0.84 2.80; C26 -1.09 -0.32 3.72; H27 -0.79 -1.24 4.22; C28 -0.46 0.97 3.91; H29 0.44 1.15 4.48; Al(s) 2.21 0.12 -0.14; Cu(s) -0.42 -0.18 -0.38; Al(s) -0.47 2.27 -0.01; Al(s) 0.16 -2.51 -0.01"}}, "notes": ["Whatever has over nine atoms other than H is in a wider cell than the rest. Each energy is taken against its own cell's clean slab.", "No barrier was sought between the gas and its adsorbed state."], "doubts": ["Some of these results are doubtful; see the notes after them."], "notes_on_the_results": {"doubts": ["Al(N(CH3)2)2(Cp)* moves an atom of the slab by 0.96 Å, so it doesn't simply lie on the face as that was cut."]}, "run_times": ["a search for a fragment's poses with the learned potential PET-MAD (125 atoms): 1,402 s on 16 vCPUs (AMD EPYC).", "a search for a step's saddles with the learned potential PET-MAD (125 atoms): 811 s on 16 vCPUs (AMD EPYC).", "rev-vdW-DF2 search for a saddle and its ends in our DFT code, with the learned potential PET-MAD choosing the steps, 2 runs (125 atoms): 1,349 to 2,342 s each on 16 vCPUs (Intel Xeon).", "rev-vdW-DF2 relaxation of a slab in our DFT code (96 atoms): 142 s on 16 vCPUs (Intel Xeon).", "rev-vdW-DF2 single point on a slab in our DFT code, with a search for lower electronic states, 3 runs (96 to 125 atoms): 22 to 178 s each on 16 vCPUs (AMD EPYC).", "r²SCAN+rVV10 single point on a slab in our DFT code, with a search for lower electronic states, 2 runs (96 to 125 atoms): 81 to 195 s each on 16 vCPUs (AMD EPYC, Intel Xeon).", "optB88-vdW single point on a slab in our DFT code, with a search for lower electronic states, 2 runs (96 to 125 atoms): 45 to 64 s each on 16 vCPUs (AMD EPYC, Intel Xeon).", "RPBE single point on a slab in our DFT code, with a search for lower electronic states, 2 runs (96 to 125 atoms): 20 to 121 s each on 16 vCPUs (AMD EPYC, Intel Xeon).", "searches for saddles and their ends with a learned potential, and not DFT (125 atoms): 23 s on one shared H100.", "rev-vdW-DF2 force constants of an adsorbate by finite differences in our DFT code, 5 runs (125 atoms): 614 to 944 s each on 16 vCPUs (AMD EPYC)."]}